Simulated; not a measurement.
{"what": "The least recoil energy that knocks HfF₅ off a surface, as in sputtering and in the ion step of plasma atomic layer etching", "surface": "a rearranged form of bare monoclinic HfO₂(001), then modified (O replaced by 2 F: 9 in the cell, or 8.5 per nm²)", "kick": "It's given to the group HfF₅, led by its Hf, with ligands that it shared with its neighbours, along the outward normal. All its atoms get the same velocity, whereas a real collision usually hits one. Of a recoil of the Hf alone, only 65% would be the motion of the group as a whole, so its threshold could be quite different.", "series": "Other records change the material, its ending, the modifier, its coverage, the kicked atoms or the angle.", "method": "Born–Oppenheimer molecular dynamics in plane-wave PAW DFT, with r²SCAN in VASP, a cutoff of 400 eV and no dipole correction. It has Γ alone, Gaussian smearing of 0.08 eV, whose free energy it follows, and the PAW files F, Hf_pv and O.", "search": "The kicked atoms are given one common velocity, and the rest start still, at 0 K. Velocity Verlet moves them on VASP's forces, with no thermostat and a time step that keeps each move under about 0.1 Å. As bonds stretch, the electrons are solved again from spin-polarised starts, and a lower state is taken. A trial near the threshold then goes back to about where that state became the lower. The energy that it still gains is added to the outward motion of the kicked atoms and their ligands. A trial ends once the leading atom has turned back, or has come clear, with whatever it carries, by 2.5 Å more than the covalent radii's sum and at least 4 Å, or by 0.8 Å less once it's over the whole slab and pulled by under 0.2 eV/Å. One that does neither in 1.6 ps or 700 steps, or that nears the slab's next image, counts as not leaving. One that is clear counts as leaving if it has energy to spare. That is its kinetic energy along the normal, less the binding that remains and the numerical drift of the total energy, of which a hot molecule, or one with atoms that weren't kicked, is charged only its rise's share. The binding comes from the slab and the fragment calculated apart, each neutral and as it stands. Kicks are tried until one that takes it off and one that doesn't lie within 6%. That assumes that a stronger kick never does less, which can fail where the atom runs into others or can take them with it. Where that seemed likely, a weaker kick was tried too.", "limits": "This is one site and one direction, and counts only the first flight. What leaves is taken to be neutral, and the electrons stay in their lowest state that was found. Their total spin is free to change, which a real flight may be too quick for, and would then cost more. There are no vibrations, which would spread the threshold, and no spin–orbit coupling, which would lower it for a heavy open-shell atom. It isn't the ion energy at which sputtering begins, since an ion passes on only part of its energy, and that has to be turned outwards.", "check_against_measurements": "Three thresholds in r²SCAN were checked against electron-beam damage. A threshold's largest part is the energy to free an atom, which was checked by 24 elements' cohesive energies, without zero-point or spin–orbit terms. In r²SCAN those are a mean of 0.36 eV (6%) off, and the differences between elements 0.51 eV (25%), of which 94% have the right sign. The three thresholds meet the marks that were set beforehand, and those differences miss theirs, of 20%. Neither check has a surface of this sort, so it's unchecked.", "slab": "Hf₃₂F₁₈O₅₅, over 106 Å². The slab was cut from the bulk crystal, with 4 trilayers, of which the lowest is held. Its back is bare and relaxed. All that, and any count in its name, describes the surface as it was first made. A further search with nothing added, on learned potentials and then in DFT, found a rearranged form, which is the start here. Its energy against the first, in eV a cell, is -0.35 in r²SCAN+rVV10, -0.07 in RPBE and -0.15 in rev-vdW-DF2. Back bonds broken: 2 Hf–O. New ones: 2 Hf–O. A real surface needn't have this form. The modified layer is the lowest, in r²SCAN+rVV10 in our DFT code, of those that learned potentials proposed after 14,889 trial structures. A plasma leaves a layer that is less ordered, and often thicker. Its lattice is r²SCAN+rVV10's, from our DFT code. Its free atoms were relaxed in r²SCAN in VASP, to a largest force of 0.04 eV/Å.", "threshold_in_r²SCAN": {"eV": 9.29, "between_eV": [9.054, 9.425], "found": "where the spare energy vanishes, by interpolation", "the_Hf_leaves_just_above_it_as": "HfF₄", "note": "After a kick of 9.054 eV, HfF₄ comes clear, but too slowly along the normal to get away. It then still has 0.6 eV of sideways motion, and wasn't followed further, so it might bounce off, and a kick under this threshold remove it in the end."}, "the_kicked_atoms": {"about": "In r²SCAN, before the kick. Bonds are judged by distance, up to 1.25 times the covalent radii's sum, but none is counted between a compound's cations, and only one for an H on a non-metal. Bader's charges scatter by about 0.1 e between like atoms.", "kicked_mass_Da": 273.5, "depth_of_the_Hf_under_the_highest_atom_Å": 1.57, "bonds_to_the_rest_Å": {"Hf–O": [2.23], "Hf–F": [2.08], "F–Hf": [2.09, 2.12, 2.13, 2.23, 2.3]}, "bonds_within_the_group_Å": {"Hf–F": [1.87, 2.05, 2.05, 2.07, 2.29]}, "Bader_charges_e": {"the_kicked_Hf": 2.79, "the_whole_group": -0.79, "mean_of_the_atoms_that_hold_it": {"F": -0.77, "Hf": 2.7, "O": -1.37}}, "the_slab's_gap_on_these_k_points_eV": 4.28}, "frozen_removal_energy": {"about": "The energy to take the kicked atoms far away with every atom frozen, theirs and the slab's, as single points on the r²SCAN structure. The slab and the free atoms are each neutral, and each the lowest that a few starting spins led to. The other methods start from r²SCAN's electronic states, and only rVV10 has long-range dispersion. Nothing relaxes, so it's more than a desorption energy.", "eV": {"r²SCAN": 14.07, "r²SCAN+rVV10": 14.75, "PBEsol": 13.06, "RPBE": 10.53, "HSE06": 13.92}, "the_methods": "agree that it costs energy", "spread_eV": 4.22, "spread_%_of_r²SCAN's": 30.0, "moments_in_r²SCAN_μB": {"free HfF₅": 1, "the slab that is left": 1.0}}, "trials_in_r²SCAN": [{"kick_eV": 7.696, "outcome": "the Hf turned back", "after_fs": 275, "steps_calculated": 93, "highest_rise_of_the_group's_centre_Å": 2.13, "drift_of_the_total_energy_%_of_the_kick": 7.9}, {"kick_eV": 8.355, "outcome": "the Hf turned back", "after_fs": 263, "steps_calculated": 89, "highest_rise_of_the_group's_centre_Å": 2.24, "drift_of_the_total_energy_%_of_the_kick": 7.2}, {"kick_eV": 9.054, "outcome": "HfF₄ comes clear, but would fall back", "kicked_atoms_that_the_Hf_left_behind": ["F"], "after_fs": 1193, "steps_calculated": 399, "highest_rise_of_the_group's_centre_Å": 5.18, "binding_that_remains_eV": 0.05, "spare_eV": -0.37, "drift_of_the_total_energy_%_of_the_kick": 26.0}, {"kick_eV": 9.425, "outcome": "HfF₄ leaves", "kicked_atoms_that_the_Hf_left_behind": ["F"], "after_fs": 418, "steps_calculated": 141, "highest_rise_of_the_group's_centre_Å": 4.37, "binding_that_remains_eV": 0.06, "spare_eV": 0.22, "drift_of_the_total_energy_%_of_the_kick": 11.6}, {"kick_eV": 9.811, "outcome": "HfF₄ leaves", "kicked_atoms_that_the_Hf_left_behind": ["F"], "after_fs": 316, "steps_calculated": 107, "highest_rise_of_the_group's_centre_Å": 4.07, "binding_that_remains_eV": 0.13, "spare_eV": 0.6, "drift_of_the_total_energy_%_of_the_kick": 7.5}, {"kick_eV": 11.52, "outcome": "HfF₄ leaves", "kicked_atoms_that_the_Hf_left_behind": ["F"], "after_fs": 272, "steps_calculated": 97, "highest_rise_of_the_group's_centre_Å": 4.66, "binding_that_remains_eV": 0.07, "spare_eV": 2.01, "drift_of_the_total_energy_%_of_the_kick": 5.5}, {"kick_eV": 14.27, "outcome": "HfF₄ leaves", "kicked_atoms_that_the_Hf_left_behind": ["F"], "after_fs": 184, "steps_calculated": 73, "highest_rise_of_the_group's_centre_Å": 4.17, "kinetic_energy_along_the_normal_eV": 4.57, "binding_that_remains_eV": 0.09, "spare_eV": 4.15, "drift_of_the_total_energy_%_of_the_kick": 3.6}, {"kick_eV": 15.88, "outcome": "HfF₄ leaves", "kicked_atoms_that_the_Hf_left_behind": ["F"], "after_fs": 184, "steps_calculated": 78, "highest_rise_of_the_group's_centre_Å": 4.48, "kinetic_energy_along_the_normal_eV": 5.3, "binding_that_remains_eV": 0.15, "spare_eV": 4.79, "drift_of_the_total_energy_%_of_the_kick": 3.6}, {"kick_eV": 16.75, "outcome": "HfF₄ leaves", "kicked_atoms_that_the_Hf_left_behind": ["F"], "after_fs": 156, "steps_calculated": 67, "highest_rise_of_the_group's_centre_Å": 4.03, "kinetic_energy_along_the_normal_eV": 5.71, "binding_that_remains_eV": 0.11, "spare_eV": 5.27, "drift_of_the_total_energy_%_of_the_kick": 2.9}, {"kick_eV": 17.67, "outcome": "HfF₄ leaves", "kicked_atoms_that_the_Hf_left_behind": ["F"], "after_fs": 168, "steps_calculated": 75, "highest_rise_of_the_group's_centre_Å": 4.42, "kinetic_energy_along_the_normal_eV": 5.66, "binding_that_remains_eV": 0.2, "spare_eV": 5.13, "drift_of_the_total_energy_%_of_the_kick": 2.9}, {"kick_eV": 20.0, "outcome": "HfF₅ leaves", "after_fs": 201, "steps_calculated": 95, "highest_rise_of_the_group's_centre_Å": 5.42, "kinetic_energy_along_the_normal_eV": 7.42, "binding_that_remains_eV": 3.3, "spare_eV": 3.72, "drift_of_the_total_energy_%_of_the_kick": 3.2}], "the_slowest_flight_that_left": {"about": "In r²SCAN, after the kick of 9.425 eV. The rise, the kinetic energy and the pull are along the normal, for the centre of mass of the kicked atoms with any ligands that hung on them, less any that have broken away. Their moment is that within the PAW spheres, which hold only part of it.", "columns": ["fs", "rise_Å", "kinetic_energy_eV", "the_cell's_potential_energy_eV", "pull_back_eV_per_Å", "moment_μB"], "rows": [[23.04, 0.56, 7.07, 1.75, 5.67, 0.0], [47.04, 1.05, 4.65, 2.95, 3.9, 0.0], [77.04, 1.54, 3.18, 4.29, 2.98, 0.0], [112.64, 2.0, 1.7, 5.61, 3.06, 0.0], [169.64, 2.51, 0.7, 5.85, 2.06, 0.0], [253.64, 3.01, 0.54, 6.56, -1.17, 0.0], [328.64, 3.5, 0.69, 6.98, 0.1, 0.0], [367.64, 4.02, 0.66, 6.13, 0.05, 0.0]], "hardest_pull_eV_per_Å": 5.72, "at_a_rise_of_Å": 0.49, "as_HfF₄_comes_clear": {"angle_from_the_normal_deg": 34, "kinetic_energy_of_its_sideways_motion_eV": 0.3, "kinetic_energy_of_its_rotation_and_vibration_eV": 0.8, "kinetic_energy_of_the_slab_eV": 1.9, "largest_move_of_an_atom_of_the_slab_Å": 1.29}}, "tests_of_the_method": {"The frozen removal energy in r²SCAN on a shifted 2×2 mesh": {"eV": 14.08, "difference_eV": 0.01, "difference_%": 0.1}}, "structure": {"about": "In Å, with atoms counted from 0.", "cell": [[10.179, 0.0, 0.0], [0.0, 10.368, 0.0], [0.0, 0.0, 25.0]], "symbols": ["O", "O", "O", "O", "O", "O", "O", "O", "Hf", "Hf", "Hf", "Hf", "Hf", "Hf", "Hf", "Hf", "O", "O", "O", "O", "O", "O", "O", "O", "O", "O", "O", "O", "O", "O", "O", "O", "Hf", "Hf", "Hf", "Hf", "Hf", "Hf", "Hf", "Hf", "O", "O", "O", "O", "O", "O", "O", "O", "O", "O", "O", "O", "O", "O", "O", "O", "Hf", "Hf", "Hf", "Hf", "Hf", "Hf", "Hf", "Hf", "O", "O", "O", "O", "O", "O", "O", "O", "O", "O", "O", "O", "O", "O", "O", "Hf", "Hf", "Hf", "Hf", "Hf", "Hf", "Hf", "Hf", "F", "F", "F", "F", "F", "F", "F", "F", "F", "F", "F", "F", "F", "F", "F", "F", "F", "F"], "positions": [[4.043, 3.686, 2.0], [4.043, 8.87, 2.0], [9.132, 3.686, 2.0], [9.132, 8.87, 2.0], [1.29, 1.035, 2.263], [1.29, 6.219, 2.263], [6.38, 1.035, 2.263], [6.38, 6.219, 2.263], [2.806, 4.949, 2.895], [2.806, 10.134, 2.895], [7.896, 4.949, 2.895], [7.896, 10.134, 2.895], [0.106, 2.399, 3.099], [0.106, 7.583, 3.099], [5.196, 2.399, 3.099], [5.196, 7.583, 3.099], [1.55, 3.67, 3.667], [1.55, 8.854, 3.667], [6.64, 3.67, 3.667], [6.64, 8.854, 3.667], [3.633, 1.3, 3.998], [3.633, 6.484, 3.998], [8.723, 1.3, 3.998], [8.723, 6.484, 3.998], [3.927, 3.971, 4.555], [3.93, 9.165, 4.575], [9.016, 3.98, 4.572], [9.018, 9.16, 4.571], [0.848, 1.617, 5.008], [0.857, 6.807, 5.013], [5.946, 1.624, 5.027], [5.945, 6.815, 5.023], [2.468, 2.809, 5.427], [2.477, 8.0, 5.452], [7.582, 2.8, 5.455], [7.568, 8.011, 5.462], [4.764, 0.213, 5.825], [4.764, 5.39, 5.803], [9.839, 0.21, 5.837], [9.837, 5.411, 5.825], [1.252, 4.204, 6.252], [1.275, 9.393, 6.261], [6.356, 4.176, 6.259], [6.38, 9.431, 6.254], [3.201, 1.299, 6.701], [3.178, 6.468, 6.741], [8.261, 1.286, 6.777], [8.246, 6.473, 6.759], [3.592, 3.823, 7.081], [3.616, 8.995, 7.131], [8.707, 3.814, 7.129], [8.703, 9.012, 7.125], [0.436, 0.941, 7.68], [0.411, 6.14, 7.69], [5.473, 0.912, 7.783], [5.474, 6.028, 7.677], [2.062, 4.966, 8.056], [2.123, 10.155, 8.067], [7.189, 4.961, 8.059], [7.147, 10.118, 8.116], [4.262, 2.426, 8.393], [4.299, 7.488, 8.436], [9.418, 2.351, 8.47], [9.375, 7.575, 8.489], [0.873, 3.527, 8.857], [0.886, 8.748, 8.871], [5.97, 3.498, 8.885], [6.035, 8.492, 8.69], [2.715, 1.398, 9.243], [2.69, 6.496, 9.408], [7.834, 1.34, 9.448], [7.83, 6.483, 9.427], [3.237, 3.958, 9.651], [3.274, 9.13, 9.751], [8.323, 3.967, 9.694], [8.313, 9.12, 9.681], [5.079, 6.708, 10.277], [0.036, 1.572, 10.346], [0.015, 6.822, 10.329], [1.748, 2.699, 10.58], [1.689, 7.983, 10.608], [6.87, 2.867, 10.621], [6.687, 7.993, 10.617], [4.149, -0.127, 11.475], [3.863, 5.393, 11.212], [8.932, 0.23, 11.219], [9.014, 5.463, 11.219], [7.33, 1.376, 11.911], [7.878, 3.88, 12.093], [2.763, 3.746, 12.053], [2.227, 6.452, 11.874], [0.308, 9.267, 11.409], [9.577, 0.74, 12.919], [5.17, 8.542, 12.008], [10.556, 4.102, 11.322], [4.916, 1.796, 10.502], [7.357, 6.511, 11.87], [5.957, -0.291, 10.452], [9.634, 5.948, 12.928], [7.758, -1.296, 12.075], [5.46, 4.1, 11.402], [2.533, 1.147, 11.736], [2.694, -1.379, 12.188], [4.469, 5.841, 12.935], [4.84, 0.628, 13.043]], "held_atoms": [0, 1, 2, 3, 4, 5, 6, 7, 8, 9, 10, 11, 12, 13, 14, 15, 16, 17, 18, 19, 20, 21, 22, 23], "kicked_atoms": [83, 104, 93, 102, 101, 95], "direction_of_the_kick": [0, 0, 1], "moves_of_over_0.2_Å_by_the_end_of_the_trial_at_9.425_eV": {"O 70": [-0.12, 0.08, -0.25], "O 73": [-0.13, -0.2, -0.06], "Hf 81": [0.16, -0.06, -0.21], "Hf 83": [-0.1, 1.3, 4.59], "Hf 84": [0.16, -0.25, 0.02], "Hf 85": [0.25, -0.2, 0.28], "Hf 86": [0.1, -0.07, 0.23], "F 87": [0.25, -0.14, -0.19], "F 88": [-0.22, 0.05, -0.07], "F 89": [-0.35, 0.28, -0.07], "F 90": [0.55, 0.39, 0.17], "F 91": [0.33, -0.11, 0.2], "F 92": [0.07, -0.43, 0.38], "F 93": [-0.15, 4.17, 5.21], "F 94": [-0.32, -0.27, 0.11], "F 95": [0.71, -0.86, 4.36], "F 96": [-0.06, -0.2, -0.1], "F 97": [-0.25, -0.86, 0.92], "F 98": [-0.13, -0.11, 0.33], "F 99": [0.4, -0.35, -0.05], "F 100": [-0.16, -0.7, -0.02], "F 101": [-0.63, 0.19, 0.37], "F 102": [0.44, 0.9, 4.07], "F 103": [0.18, -0.48, 0.07], "F 104": [-1.55, 1.7, 1.81]}}, "run_times": ["r²SCAN relaxation in VASP (105 atoms): 704 s on 32 vCPUs (AMD EPYC).", "single point in VASP (r²SCAN), 13 runs (99 to 105 atoms): 120 to 644 s each on 32 vCPUs (AMD EPYC, Intel Xeon).", "single points of a free atom or molecule in VASP, in several spin states (r²SCAN), 10 runs (5 to 6 atoms): 203 to 929 s each on 16 vCPUs (AMD EPYC, Intel Xeon).", "a leg of a r²SCAN trajectory in VASP, 21 runs (105 atoms): 1,092 to 4,801 s each on 32 vCPUs (AMD EPYC, Intel Xeon).", "single points in VASP (r²SCAN, r²SCAN+rVV10, PBEsol, RPBE), 2 runs (99 to 105 atoms): 169 to 235 s each on 32 vCPUs (AMD EPYC).", "single points of a free atom or molecule in VASP, in several spin states (r²SCAN, r²SCAN+rVV10, PBEsol, RPBE) (6 atoms): 623 s on 16 vCPUs (Intel Xeon).", "r²SCAN single point in VASP, with Bader's charges by critic2 (105 atoms): 131 s on 32 vCPUs (AMD EPYC).", "single points in VASP (r²SCAN, HSE06), 2 runs (99 to 105 atoms): 908 to 1,745 s each on 32 vCPUs (AMD EPYC, Intel Xeon).", "single points of a free atom or molecule in VASP, in several spin states (r²SCAN, HSE06) (6 atoms): 551 s on 16 vCPUs (Intel Xeon)."]}